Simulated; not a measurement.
{"formula": "Mg5Zr3", "space_group": "P4/mmm", "property": "electric field gradients and quadrupole couplings", "method": {"name": "r²SCAN", "program": "dft", "known_error": "In our tests on 74 crystals, 83 quadrupole couplings of various elements lay typically 10% from the measured ones, and within 25% four times in five, though small ones can be far off."}, "notes": ["The gradients are for atoms at rest. Vzz is the tensor's principal value of largest size. A coupling is the size of eQVzz/h, for the isotope's tabulated quadrupole moment Q (Stone, IAEA, INDC(NDS)-0833, 2021). A site's number counts its element's sites in the structure's order."], "caution": "Some of these results are doubtful; see the notes after them.", "structure": {"cell": {"a": 3.209, "c": 17.62}, "sites": [["Mg", "1a", 0, 0, 0], ["Mg", "2g", 0, 0, 0.2427], ["Mg", "2h", 0.5, 0.5, 0.1206], ["Zr", "1b", 0, 0, 0.5], ["Zr", "2h", 0.5, 0.5, 0.3732]], "relaxed_in": "r²SCAN", "starting_structure": "a calculated one from the Alexandria database"}, "values": {"sites": {"Mg1": {"Vzz_1e21_V_per_m2": 0.34, "asymmetry": 0.0, "Vzz_axis": "along c", "isotope": "25Mg", "quadrupole_coupling_size_MHz": 1.66, "highest_NQR_line_MHz": 0.497}, "Mg2": {"Vzz_1e21_V_per_m2": -0.16, "asymmetry": 0.0, "Vzz_axis": "along c", "isotope": "25Mg", "quadrupole_coupling_size_MHz": 0.781, "highest_NQR_line_MHz": 0.234}, "Mg3": {"Vzz_1e21_V_per_m2": 0.31, "asymmetry": 0.0, "Vzz_axis": "along c", "isotope": "25Mg", "quadrupole_coupling_size_MHz": 1.49, "highest_NQR_line_MHz": 0.448}, "Zr1": {"Vzz_1e21_V_per_m2": -2.43, "asymmetry": 0.0, "isotope": "91Zr", "quadrupole_coupling_size_MHz": 10.4, "highest_NQR_line_MHz": 3.11}, "Zr2": {"Vzz_1e21_V_per_m2": 2.62, "asymmetry": 0.0, "isotope": "91Zr", "quadrupole_coupling_size_MHz": 11.1, "highest_NQR_line_MHz": 3.34}}}, "ground_state": {"method": "r²SCAN", "program": "dft", "energy_above_hull_meV_per_atom": 19, "magnetic_order": "none"}, "notes_on_the_results": {"notes": ["At Zr1 and Zr2, a coarser mesh of k-points may change the gradient by up to a quarter, or by 0.04 × 10²¹ V/m² where it is small."]}, "run_times": {"this_property": ["r²SCAN single point with electric field gradients (8 atoms, 2,166 k-points): 9 s on 16 vCPUs (AMD EPYC).", "r²SCAN single point with electric field gradients (8 atoms, 1,024 k-points): 18 s on 4 vCPUs (AMD EPYC).", "Together these used 3.6 vCPU-minutes."]}}